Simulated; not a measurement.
{"formula": "LaNiAl5", "space_group": "P4/mmm", "property": "Bader charges", "method": {"name": "r²SCAN, with Bader's analysis of the density", "program": "our DFT code", "known_error": "In our tests on over 100 crystals, our DFT code's and VASP's mean charges of an element differed by 0.01 e in the median, and by about 0.3 e at most, in perchlorates, where our DFT code's match a calculation with all the electrons."}, "notes": ["Sites are numbered by element in the order of the structure's list, and are given only where an element's atoms differ by 0.05 e or more.", "A Bader charge is not an oxidation state: in a salt it's usually smaller, and in an alloy it also counts how the atoms share the space.", "Our own script averages the atoms' charges, and gives any maximum of the density on a bond between two like atoms of a non-metal or metalloid to those atoms.", "Electrons between the atoms, as in an electride, count as an atom's unless the density has a maximum there."], "values": {"mean_charges_e": {"La": 0.85, "Ni": -3.03, "Al": 0.44}, "charges_of_unlike_sites_e": {"Al1": -0.28, "Al2": 0.62}, "mean_basin_volumes_Å3": {"La": 21.5, "Ni": 27.6, "Al": 16.1}}, "structure": {"cell": {"a": 4.299, "c": 7.019}, "sites": [["La", "1a", 0, 0, 0], ["Ni", "1b", 0, 0, 0.5], ["Al", "1c", 0.5, 0.5, 0], ["Al", "4i", 0, 0.5, 0.3141]], "relaxed_in": "r²SCAN", "starting_structure": "a calculated one from the Open Quantum Materials Database"}, "ground_state": {"method": "r²SCAN", "program": "our DFT code", "energy_above_hull_meV_per_atom": 131, "magnetic_order": "none"}, "run_times": {"this_property": ["Our DFT code, r²SCAN single point with Bader charges (7 atoms, 640 k-points): 26 s on 4 vCPUs (Intel Xeon)."]}}